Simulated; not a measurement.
{"formula": "Y8Ge3AsS4", "space_group": "R-3m", "property": "electric field gradients and quadrupole couplings", "method": {"name": "r²SCAN", "program": "dft", "known_error": "In our tests on 74 crystals, 83 quadrupole couplings of various elements lay typically 10% from the measured ones, and within 25% four times in five, though small ones can be far off."}, "notes": ["The gradients are for atoms at rest. Vzz is the tensor's principal value of largest size. A coupling is the size of eQVzz/h, for the isotope's tabulated quadrupole moment Q (Stone, IAEA, INDC(NDS)-0833, 2021). A site's number counts its element's sites in the structure's order.", "At Y1, Y2, Ge, S1 and S2, a coarser mesh of k-points may change the gradient by up to a quarter, or by 0.04 × 10²¹ V/m² where it is small."], "structure": {"cell": {"a": 8.115, "c": 19.773}, "sites": [["Y", "6c", 0, 0, 0.2488], ["Y", "18h", 0.1653, 0.8347, 0.0849], ["Ge", "9d", 0.5, 0, 0.5], ["As", "3b", 0, 0, 0.5], ["S", "3a", 0, 0, 0], ["S", "9e", 0.5, 0, 0]], "relaxed_in": "r²SCAN", "starting_structure": "a calculated one from the Alexandria database"}, "values": {"sites": {"Y1": {"Vzz_1e21_V_per_m2": 1.01, "asymmetry": 0.0}, "Y2": {"Vzz_1e21_V_per_m2": 1.78, "asymmetry": 0.57}, "Ge": {"Vzz_1e21_V_per_m2": 0.77, "asymmetry": 0.23, "isotope": "73Ge", "quadrupole_coupling_size_MHz": 3.65, "highest_NQR_line_MHz": 0.605}, "As": {"Vzz_1e21_V_per_m2": 2.27, "asymmetry": 0.0, "Vzz_axis": "along c", "isotope": "75As", "quadrupole_coupling_size_MHz": 17.0, "highest_NQR_line_MHz": 8.52}, "S1": {"Vzz_1e21_V_per_m2": -1.65, "asymmetry": 0.0, "isotope": "33S", "quadrupole_coupling_size_MHz": 2.76, "highest_NQR_line_MHz": 1.38}, "S2": {"Vzz_1e21_V_per_m2": -1.77, "asymmetry": 0.03, "isotope": "33S", "quadrupole_coupling_size_MHz": 2.96, "highest_NQR_line_MHz": 1.48}}}, "ground_state": {"method": "r²SCAN", "program": "dft", "energy_above_hull_meV_per_atom": 17, "magnetic_order": "none"}, "notes_on_the_results": {"notes": ["By Löwdin's projections, As's p orbital along the axis of Vzz holds 1.37 electrons, and the two across it 1.35 each on average. These counts move charge from anions to cations, so they compare only between sites with like neighbours, and to about 0.03 electron. In our tests an imbalance of under 0.2 electron followed the gradient poorly."]}, "run_times": {"this_property": ["r²SCAN single point with electric field gradients (16 atoms, 8×8×8 k-mesh): 17 s on 16 vCPUs (AMD EPYC).", "r²SCAN single point with electric field gradients (16 atoms, 6×6×6 k-mesh): 27 s on 4 vCPUs (AMD EPYC).", "r²SCAN single point (16 atoms, 676 k-points): 27 s on 16 vCPUs (AMD EPYC).", "Together these used 14 vCPU-minutes."]}}